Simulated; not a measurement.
{"formula": "La2MgHfO6", "space_group": "P2_1/c", "property": "Seebeck coefficient against doping and temperature", "of": {"carriers": "holes"}, "method": {"name": "Boltzmann equation at a constant relaxation time, on HSE06's bands with spin–orbit coupling, as our own script fitted them to its levels and r²SCAN's", "program": "The DFT code and BoltzTraP2 26.3.1", "known_error": "In our only tests with gaps over 1 eV in r²SCAN, on three oxides and TiCoSb, whose gaps reach 2.2 eV, it fell short of all 14 measured coefficients, typically by a third."}, "notes": ["BoltzTraP2 interpolated the bands from 308 k-points that symmetry leaves distinct, and misses further points near the edges by about 1 meV.", "Each mass is that of one parabolic band with as many holes and the same conductivity or Seebeck coefficient.", "The values without an axis are for grains of all orientations side by side. In so low a symmetry the axes are the conductivity's principal ones, which are found anew at each doping and temperature.", "While one sign of carrier conducts, the coefficient depends on how the relaxation time changes with energy, and not on its length. The second set of values has scattering in proportion to the density of states, which in doped crystals missed measurements by more, nearly always falling short, and sometimes had the wrong sign.", "Doping only moves the Fermi level in the static crystal's bands, which is crude at 10²¹ per cm³. Phonon drag and polarons are left out, and whether the crystal can be so doped or so heated isn't calculated.", "The remaining notes are on the crystal's structure and ground state.", "The gap in r²SCAN is typically 20 to 30% too narrow, by our tests."], "caution": "Some of these results are doubtful; see the notes after them.", "structure": {"cell": {"a": 5.66, "b": 5.761, "c": 9.833, "beta": 124.92}, "sites": [["La", "4e", 0.2384, 0.0419, 0.7489], ["Mg", "2a", 0, 0, 0], ["Hf", "2d", 0.5, 0, 0.5], ["O", "4e", 0.1581, 0.2042, 0.451], ["O", "4e", 0.2443, 0.7079, 0.4484], ["O", "4e", 0.3463, 0.0296, 0.2516]], "relaxed_in": "r²SCAN", "starting_structure": "a calculated one from the Alexandria database"}, "values": {"seebeck_coefficient_microvolt_per_K": null}, "ground_state": {"method": "r²SCAN", "program": "dft", "energy_above_hull_meV_per_atom": 0, "magnetic_order": "none"}, "notes_on_the_results": {"notes": ["The fit to HSE06's levels misses by more than our check allows. So the figures are only a guide, and aren't counted as this crystal's values.", "The bands are r²SCAN's, corrected by a fit to HSE06's own levels at 62 k-points. Near the edges the fit misses a point that is left out of it by about 43 meV, on average.", "The bands have a gap of 6.16 eV, against a gap of 4.99 eV in r²SCAN with spin–orbit coupling. HSE06 places f bands only roughly, so these results would be unreliable if the narrow f bands of La lay near a band edge, which this calculation doesn't tell.", "Within 0.3 eV of their top, the valence bands have maxima at Γ (one valley), at the zone-boundary point k = (0.5, 0, 0) (one valley, 0.01 eV lower), at Γ (one valley, 0.06 eV lower), at the zone-boundary point k = (0, 0.5, 0) (one valley, shared by 2 bands, 0.09 eV lower) and further off at other points. Here k is in the reciprocal axes of the conventional cell. Near the conduction band's bottom the fit misses one of HSE06's own levels by 81 meV. Valleys with a barrier of under 15 meV between them count as one.", "The highest power factor is sought among the dopings of 10¹⁷ to 10²¹ per cm³ that give the coefficient the carriers' own sign, and leave the Fermi level within 0.5 eV of the gap. At 600 and 900 K it is still rising at one of those limits."]}, "run_times": {"this_property": ["r²SCAN+SOC single point with band energies, 8 runs (20 atoms, 36 k-points): from 21 s (bands at 8 k-points) to 94 s (bands at 58 k-points) on 16 vCPUs, summing to 6.6 min.", "Gaussian-process model of a hybrid's correction to the bands, 5 runs: 1 to 6 s each on 4 vCPUs (Intel Xeon), summing to 17 s.", "HSE06+SOC single point with band energies, 8 runs (20 atoms, 18 k-points, light settings): from 69 s to 2.2 min (both of those: bands at 6 k-points) on 32 vCPUs (Intel Xeon), summing to 15 min.", "BoltzTraP2, band interpolation and Boltzmann transport (20 atoms, 24 bands, 308 irreducible k-points): 21 s on 4 vCPUs (Intel Xeon).", "BoltzTraP2, band interpolation and search for valleys (20 atoms, 24 bands, 308 irreducible k-points): 11 s on 4 vCPUs (Intel Xeon).", "Together these used 9.6 vCPU-hours."]}}